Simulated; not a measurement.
{"formula": "ZnP2", "space_group": "P2_1/c", "property": "infrared spectrum", "method": {"name": "r²SCAN, from the harmonic vibrations at Γ and the Born charges", "program": "dft", "known_error": "In our tests of r²SCAN on 200 measured infrared and Raman lines of 41 crystals, half of the frequencies were within 1.6% and nine in ten within 7%, soft ones worst, but no intensity was compared with a measurement."}, "notes": ["By symmetry, the optical modes are 18Ag + 18Bg, seen in Raman spectra alone; and 17Au + 16Bu, seen in infrared spectra alone.", "The lines are at their harmonic, transverse frequencies. Stability away from Γ wasn't calculated. Only some are described one by one, mostly the strongest. Intensities are areas, averaged over directions and for a mole of the formula as it's written. A relative one has the largest as 100, and is null where symmetry forbids the line. Brackets give the direction of the field that is absorbed. Only the main shares of the kinetic energy are given. A line with no motion named may still stretch bonds."], "values": {"infrared_active_lines": 33, "strongest_line_cm-1": 246, "its_intensity_km_per_mol": 65.5, "total_intensity_km_per_mol": 231, "highest_polar_longitudinal_frequency_cm-1": 468, "lines": [{"frequency_cm-1": 81, "symmetry": "Ag", "relative_intensity": null, "raman_active": true, "kinetic_energy": "Zn 65%, P 35%"}, {"frequency_cm-1": 216, "symmetry": "Au (∥ b)", "relative_intensity": 26, "raman_active": false, "kinetic_energy": "Zn 54%, P 46%"}, {"frequency_cm-1": 226, "symmetry": "Bu (⊥ b)", "relative_intensity": 52, "raman_active": false, "kinetic_energy": "P 50%, Zn 50%", "motion": "stretches Zn–P"}, {"frequency_cm-1": 242, "symmetry": "Au (∥ b)", "relative_intensity": 62, "raman_active": false, "kinetic_energy": "P 69%, Zn 31%", "motion": "stretches Zn–P"}, {"frequency_cm-1": 246, "symmetry": "Bu (⊥ b)", "relative_intensity": 100, "raman_active": false, "kinetic_energy": "P 51%, Zn 49%", "motion": "stretches Zn–P"}, {"frequency_cm-1": 325, "symmetry": "Au (∥ b)", "relative_intensity": 8, "raman_active": false, "kinetic_energy": "P 91%", "motion": "stretches Zn–P"}, {"frequency_cm-1": 330, "symmetry": "Bu (⊥ b)", "relative_intensity": 25, "raman_active": false, "kinetic_energy": "P 86%", "motion": "stretches Zn–P"}, {"frequency_cm-1": 344, "symmetry": "Bu (⊥ b)", "relative_intensity": 12, "raman_active": false, "kinetic_energy": "P 96%", "motion": "stretches Zn–P"}, {"frequency_cm-1": 360, "symmetry": "Bu (⊥ b)", "relative_intensity": 21, "raman_active": false, "kinetic_energy": "P 80%, Zn 20%", "motion": "stretches Zn–P"}, {"frequency_cm-1": 468, "symmetry": "Bu (⊥ b)", "relative_intensity": 6, "raman_active": false, "kinetic_energy": "P 100%", "motion": "stretches P–P"}], "all_absorbing_lines_cm-1": [97, 106, 107, 112, 115, 117, 133, 139, 154, 187, 209, 216, 226, 242, 246, 273, 282, 325, 330, 344, 353, 360, 366, 373, 404, 433, 437, 437, 444, 455, 455, 466, 468], "their_relative_intensities": [1, 0, 0, 1, 0, 1, 0, 0, 4, 0, 2, 26, 52, 62, 100, 0, 2, 8, 25, 12, 0, 21, 5, 7, 5, 0, 5, 0, 0, 0, 4, 0, 6]}, "structure": {"cell": {"a": 8.811, "b": 7.264, "c": 7.534, "beta": 102.35}, "sites": [["Zn", "4e", 0.082, 0.2472, 0.3945], ["Zn", "4e", 0.3923, 0.5962, 0.2244], ["P", "4e", 0.0766, 0.7439, 0.8949], ["P", "4e", 0.2351, 0.5191, 0.4401], ["P", "4e", 0.242, 0.5157, 0.9283], ["P", "4e", 0.3756, 0.573, 0.7166]], "relaxed_in": "r²SCAN", "starting_structure": "a calculated one from the Materials Project"}, "ground_state": {"method": "r²SCAN", "program": "dft", "energy_above_hull_meV_per_atom": 0, "magnetic_order": "none"}, "notes_on_the_results": {"notes": ["The Born charges, as means over directions and each element's atoms, are 1.48 for Zn and −0.74 for P.", "The remaining notes are on the crystal's structure and ground state.", "At its size, the gap in r²SCAN is typically 20 to 40% too narrow, by our tests, and can be under half the real one."]}, "run_times": {"this_property": ["r²SCAN DFPT Γ-point phonons, permittivity and Born charges with their ground state (24 atoms, 54 k-points, 360-point k-mesh for the field's response in a reduced basis): 20 min on 16 vCPUs (AMD EPYC)."]}}